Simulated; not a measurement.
{"formula": "Y2Zr4Zn3N3", "space_group": "C2/c", "property": "Bader charges", "method": {"name": "r²SCAN, with Bader's analysis of the density", "program": "our DFT code", "known_error": "In our tests on over 100 crystals, our DFT code's and VASP's mean charges of an element differed by 0.01 e in the median, and by about 0.3 e at most, in perchlorates, where our DFT code's match a calculation with all the electrons."}, "notes": ["A Bader charge is not an oxidation state: in a salt it's usually smaller, and in an alloy it also counts how the atoms share the space.", "Our own script averages the atoms' charges, and gives any maximum of the density on a bond between two like atoms of a non-metal or metalloid to those atoms.", "Electrons between the atoms, as in an electride, count as an atom's unless the density has a maximum there."], "values": {"mean_charges_e": {"Y": 1.64, "Zr": 1.51, "Zn": -1.15, "N": -1.95}, "mean_basin_volumes_Å3": {"Y": 16.1, "Zr": 14.7, "Zn": 24.0, "N": 13.3}}, "structure": {"cell": {"a": 9.907, "b": 5.733, "c": 14.667, "beta": 103.22}, "sites": [["Y", "8f", 0.0446, 0.0824, 0.8888], ["Zr", "8f", 0.1104, 0.41, 0.0824], ["Zr", "8f", 0.2258, 0.4183, 0.4175], ["Zn", "4e", 0, 0.4349, 0.25], ["Zn", "8f", 0.2389, 0.1543, 0.2506], ["N", "4c", 0.25, 0.25, 0], ["N", "8f", 0.0836, 0.2511, 0.5001]], "relaxed_in": "r²SCAN", "starting_structure": "a calculated one from the Open Quantum Materials Database"}, "ground_state": {"method": "r²SCAN", "program": "our DFT code", "energy_above_hull_meV_per_atom": 63, "magnetic_order": "none"}, "run_times": {"this_property": ["Our DFT code, r²SCAN single point with Bader charges (24 atoms, 243 k-points): 56 s on 16 vCPUs (Intel Xeon)."]}}